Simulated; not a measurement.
{"material": "A free film of antipolar orthorhombic (Pbca) ZrO2 with (100) faces, 6 layers of cations thick, in a 2×1 cell, at its crystal's own lattice, bare", "series": ["A free film of antipolar orthorhombic (Pbca) ZrO2 with (100) faces, 6 layers of cations thick, at its crystal's own lattice, bare. What changes is the cell, in which a larger one allows more reconstructions.", "A free film of a compound in the phase antipolar orthorhombic (Pbca) with (100) faces, 6 layers of cations thick, in a 2×1 cell, at its crystal's own lattice, bare. What changes is the compound."], "method": "Plane-wave PAW DFT in VASP 6.6.1, with static nuclei and a 600 eV cutoff, on a neutral periodic film of Zr24O48 with 14 Å of vacuum and a dipole correction. It was cut from the crystal's r²SCAN+rVV10 structure (indexed on a cell of 10.068, 5.263 and 5.085 Å at 90.0°, 90.0° and 90.0°), with a face of 10.171 × 5.263 Å at 90.0°. Energies are on a 1×2 k-mesh that is shifted off Γ. Levels are on a 1×2 one with Γ, which can miss a band's edge, and so are HSE06's energies, as differences from r²SCAN+rVV10's. One-shot HSE06 is HSE06's energy and levels on r²SCAN+rVV10's orbitals, without self-consistency. There is no vibrational energy, substrate or electrode. The learned potential PET-MAD, with an electrostatic term of ours, relaxed 292 arrangements of a face on 1 cut between the layers of cations, with the inside held, and then 38 whole films. It also relaxed 4 starts made from the forms that like films take at another thickness or strain, in a smaller cell or in a like compound. With steps from PET-MAD, r²SCAN+rVV10 relaxed 4 structures, and this is the lowest that keeps the phase. The others ended +0.01, +0.02 and +0.02 eV from it. No larger cell was searched, and no other phase unless this film or a like one fell into it. Every atom was free, with no symmetry. The other functionals' values are single points on that structure and on its crystal's. By our own marks, a film keeps its phase if at most a twentieth of its middle layers' bonds break, as few are new, and as vectors they lie within 0.35 Å of the crystal's on average. A bond that moves by over 1.2 Å counts as broken.", "known_errors": ["r²SCAN+rVV10's bare surface energies, as means over Wulff shapes, against 17 measured on oxides, nearly all by calorimetry on powders: 28% off on average (our mark is 25%), and 7 are too large in size; the changes between them are 79% off (mark 50%), and 37 of 49 go the right way. This missed our marks. The measurements disagree too: monoclinic ZrO2 has 3.45 J/m² by its heat of solution (Radha et al., 2009), and 1.93 by that of adsorbing water (Drazin and Castro, 2015).", "r²SCAN+rVV10's shifts of the outer atoms, against 18 from diffraction on TiO2, Al2O3, MgO and ZnO: 64% off on average (our mark is 40%), and 12 are too large in size; 16 of 18 have the right sign. This missed our marks.", "The crystals' ionisation energies in HSE06, one-shot or self-consistent, against 9 from photoemission on oxides and GaN: 7% off on average (our mark is 10%), and 3 are too large in size; the changes between them are 71% off (mark 50%), and 24 of 27 go the right way. This missed our marks.", "A search with twice the effort, from another seed, found a lower form, by over 0.02 J/m², in 0 of 40 bare films that keep their phase. The largest gain was 0.00 J/m², or 0% of their mean surface energy.", "The records give the forms so found, but a film with no such start may have missed as much.", "In PBEsol, Quantum ESPRESSO's energies for each area differ from VASP's by 1.1% on average, in 82 of our bare films.", "On average over the 319 of our bare ZrO2 films that had both, one-shot HSE06 differs from self-consistent HSE06 by 0.2% in the energy for each area, +0.05 eV (+0.6%) in the ionisation energy and +0.12 eV (+2.4%) in the gap."], "doubts": ["Some of these results are doubtful; see the notes after them."], "thickness_at_the_crystal's_density_nm": 1.51, "r²SCAN+rVV10_phase": "Of the 80 bonds that its middle has as cut, it has broken 0, and it has made 0 new. As vectors they lie 0.07 Å from the crystal's. The coordination there is 6.8. So it keeps its phase.", "energies": {"about": "The film's energy over that of its crystal, for the area of its two faces, so it's their mean.", "surface_energy_J_per_m2": {"r²SCAN+rVV10": 2.005, "r²SCAN": 1.747, "PBEsol": 1.645, "LDA": 1.913, "one-shot HSE06": 1.624, "HSE06": 1.621, "spread_as_percent_of_the_main_value": 19}, "the_compound's_usual_phase": "monoclinic (P2₁/c)", "the_film's_energy_over_that_phase's_crystal_meV_per_cation": {"r²SCAN+rVV10": 579.1, "r²SCAN": 526.2, "PBEsol": 498.9, "LDA": 558.9, "one-shot HSE06": 506.7, "HSE06": 506.5}, "its_own_crystal's_part_of_that_meV_per_cation": {"r²SCAN+rVV10": 21.0, "r²SCAN": 39.8, "PBEsol": 41.0, "LDA": 26.4, "one-shot HSE06": 54.5, "HSE06": 55.1}}, "r²SCAN+rVV10_stress": {"about": "The film's stress beyond its crystal's, as the mean of its two faces. It's positive where a face would shrink, and x is along the cell's first axis.", "surface_stress_N_per_m": {"xx": 0.12, "yy": 2.19, "xy": 1.67}}, "levels_eV": {"the_top's_vacuum_over_the_bottom's": {"r²SCAN+rVV10": 0.0, "r²SCAN": 0.0, "PBEsol": 0.0, "LDA": 0.0, "HSE06": 0.0}, "about_the_edges": "Against the vacuum beside each face. The film's own edges are its last filled and first empty levels, wherever in the film they lie. The crystal's edges are those of the bulk, placed by the mean potential at the middle layers' cations, so they leave out surface states and confinement.", "the_film's_own_edges": {"r²SCAN+rVV10": {"top": {"ionisation_energy": 7.92, "electron_affinity": 3.9}, "bottom": {"ionisation_energy": 7.92, "electron_affinity": 3.9}, "gap": 4.02}, "one-shot HSE06": {"top": {"ionisation_energy": 8.66, "electron_affinity": 3.45}, "bottom": {"ionisation_energy": 8.66, "electron_affinity": 3.45}, "gap": 5.22}, "HSE06": {"top": {"ionisation_energy": 8.65, "electron_affinity": 3.55}, "bottom": {"ionisation_energy": 8.65, "electron_affinity": 3.55}, "gap": 5.1}}, "the_crystal's_edges": {"r²SCAN+rVV10": {"top": {"ionisation_energy": 8.22, "electron_affinity": 3.87}, "bottom": {"ionisation_energy": 8.22, "electron_affinity": 3.87}, "gap": 4.35}, "one-shot HSE06": {"top": {"ionisation_energy": 8.98, "electron_affinity": 3.4}, "bottom": {"ionisation_energy": 8.98, "electron_affinity": 3.4}, "gap": 5.57}, "HSE06": {"top": {"ionisation_energy": 8.99, "electron_affinity": 3.51}, "bottom": {"ionisation_energy": 8.99, "electron_affinity": 3.51}, "gap": 5.48}}}, "r²SCAN+rVV10_structure": {"about": "Coordinations are Hoppe's effective ones, with their weighted bond lengths. An anion's charge is Bader's, with its hydrogens'. A face's anions are those down to 1.2 Å under its outer layer of cations.", "space_group_within_0.05_A": "P-1", "its_cut_leaves_two_like_faces": true, "the_crystal": {"coordination": 6.8, "bond_A": 2.151, "bader_charge_e": 2.68, "anions": ["16 O on 3 cations at 2.12 Å, -1.34 e", "16 O on 4 cations at 2.19 Å, -1.35 e"]}, "layers_of_cations_from_the_top": {"coordination": [5.1, 6.5, 6.8, 6.8, 6.5, 5.1], "bond_A": [2.078, 2.141, 2.15, 2.15, 2.142, 2.078], "bader_charge_e": [2.6, 2.67, 2.68, 2.68, 2.67, 2.6]}, "spacings_between_them_A": [2.391, 2.71, 2.33, 2.71, 2.392], "their_changes_from_the_crystal's_percent": [2.9, 0.0, 0.2, 0.0, 2.9], "each_face's_anions_and_any_foreign_ones_inside": {"top": ["4 O on 2 cations at 1.99 Å, -1.24 e", "4 O on 4 cations at 2.25 Å, -1.37 e"], "bottom": ["4 O on 2 cations at 1.99 Å, -1.24 e", "4 O on 4 cations at 2.25 Å, -1.37 e"]}, "cell_A": [[10.171, 0.0, 0.0], [0.0, 5.263, 0.0], [0.0, 0.0, 28.8]], "fractional_positions": {"O": "0.2539 0.7611 0.7577; 0.7539 0.2727 0.7537; 0.0337 0.2625 0.7521; 0.4758 0.2524 0.7514; 0.0000 0.7678 0.6899; 0.4923 0.7317 0.6884; 0.7471 0.7671 0.6863; 0.2531 0.2821 0.6823; 0.2499 0.7942 0.6708; 0.7512 0.2521 0.6656; 0.0000 0.2799 0.6643; 0.5008 0.2434 0.6618; 0.9361 0.8806 0.6028; 0.6898 0.6239 0.6016; 0.4432 0.8571 0.6007; 0.1795 0.6227 0.5996; 0.1958 0.1362 0.5765; 0.6845 0.1224 0.5738; 0.9337 0.3773 0.5736; 0.4351 0.3736 0.5720; 0.0001 0.7671 0.5086; 0.7512 0.7384 0.5076; 0.5024 0.7583 0.5074; 0.2512 0.7429 0.5072; 0.2485 0.2565 0.4928; 0.9973 0.2412 0.4926; 0.7485 0.2612 0.4924; 0.4996 0.2324 0.4914; 0.0646 0.6259 0.4280; 0.5660 0.6221 0.4264; 0.8152 0.8771 0.4262; 0.3039 0.8632 0.4236; 0.3202 0.3767 0.4004; 0.0565 0.1424 0.3993; 0.8099 0.3757 0.3984; 0.5636 0.1189 0.3972; 0.9989 0.7561 0.3382; 0.4996 0.7196 0.3357; 0.7484 0.7476 0.3344; 0.2497 0.2052 0.3292; 0.2465 0.7174 0.3177; 0.7526 0.2325 0.3137; 0.0074 0.2678 0.3116; 0.4997 0.2318 0.3101; 0.0240 0.7469 0.2485; 0.4661 0.7368 0.2480; 0.7459 0.7273 0.2463; 0.2458 0.2383 0.2423", "Zr": "0.1364 0.5304 0.7208; 0.3650 0.9966 0.7198; 0.8850 0.0950 0.7160; 0.6149 0.4250 0.7138; 0.8733 0.5499 0.6358; 0.6244 0.9571 0.6355; 0.3675 0.5294 0.6335; 0.1164 0.9892 0.6334; 0.6238 0.4641 0.5410; 0.3767 0.0302 0.5408; 0.8709 0.0411 0.5406; 0.1220 0.4720 0.5394; 0.3778 0.5275 0.4606; 0.6288 0.9584 0.4594; 0.1230 0.9693 0.4592; 0.8759 0.5354 0.4590; 0.3832 0.0103 0.3666; 0.1322 0.4700 0.3665; 0.8752 0.0424 0.3645; 0.6264 0.4496 0.3642; 0.8847 0.5745 0.2862; 0.6146 0.9047 0.2841; 0.1346 0.0029 0.2802; 0.3632 0.4690 0.2792"}}, "notes_on_the_results": {"doubts": ["It isn't the lowest form, as in the face's smallest cell a film that we count as having left this phase lies 0.21 J/m² lower in r²SCAN+rVV10."]}, "run_times": ["a crystal's r²SCAN+rVV10 relaxation in VASP, with steps from PET-MAD, 2 runs (12 to 24 atoms): 274 to 554 s each on 16 vCPUs (AMD EPYC).", "a search of the faces with the learned potential PET-MAD, 4 runs (36 to 72 atoms): 229 to 404 s each on 16 vCPUs (AMD EPYC, Intel Xeon).", "a film's r²SCAN+rVV10 relaxation in VASP, with steps from PET-MAD, 8 runs (36 to 72 atoms): 351 to 1,419 s each on 16 vCPUs (AMD EPYC, Intel Xeon).", "relaxations with the learned potential PET-MAD, 7 runs (36 to 72 atoms): 47 to 71 s each on 8 vCPUs (AMD EPYC, Intel Xeon).", "a film's single points in VASP, in r²SCAN+rVV10, r²SCAN, PBEsol and the LDA, with Bader's charges by critic2 (72 atoms): 1,816 s on 16 vCPUs (Intel Xeon).", "a film's one-shot HSE06 single point in VASP, after one in r²SCAN+rVV10 (72 atoms): 1,097 s on 16 vCPUs (AMD EPYC).", "a film's HSE06 single point in VASP, after one in r²SCAN+rVV10 (72 atoms): 5,988 s on 32 vCPUs (AMD EPYC).", "a crystal's single points in VASP, in r²SCAN+rVV10, r²SCAN, PBEsol and the LDA, with Bader's charges by critic2, 3 runs (12 to 48 atoms): 179 to 613 s each on 16 vCPUs (AMD EPYC).", "a crystal's one-shot HSE06 single point in VASP, after one in r²SCAN+rVV10, 2 runs (24 to 48 atoms): 330 to 359 s each on 16 vCPUs (AMD EPYC, Intel Xeon).", "a crystal's HSE06 single point in VASP, after one in r²SCAN+rVV10, 3 runs (12 to 48 atoms): 1,148 to 4,087 s each on 32 vCPUs (AMD EPYC, Intel Xeon).", "a crystal's one-shot HSE06 single point in VASP, after one in r²SCAN+rVV10 (12 atoms): 197 s on 8 vCPUs (AMD EPYC)."]}